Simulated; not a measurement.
{"film": "amorphous In–Ga–Zn oxide (In:Ga:Zn = 1:1:4)", "defect": "one F in place of an O", "series": "F atoms in place of O in amorphous In–Ga–Zn oxide (In:Ga:Zn = 1:1:4), from site to site", "method": "Plane-wave PAW DFT in our DFT code, at the one k-point (¼, ¼, ¼) and at the film's own fixed lattice. r²SCAN found the structures, with the middle of a smooth cutoff at 330 eV in the searches and then at 540 eV. HSE06, DD-PBE0 and HISS are single points at those structures, at 510 eV. DD-PBE0 has 1/ε∞ = 0.272 of exact exchange, by the film's calculated ε∞, and HISS is a double range-separated hybrid. An even number of electrons was relaxed without spin, and then tested for a lower magnetic state in r²SCAN, but not in the hybrids. \"HSE06, relaxed\" is no single point, but has each structure converged again in HSE06. At each charge DFT relaxed starting structures about the site. Where a first round of those gave a form of the wanted sort, with an even number of electrons, a learned potential proposed more. The lowest form of that sort was taken, which needn't be the lowest in the cell. Where hops were searched, it then settled, step by step, into any lower minimum that it reaches with its charge kept, either over less than 0.2 eV or, if that minimum is no hop away, by a way no higher than its lowest hop. The film wasn't annealed about it. At +1 it's the ion F⁻ at the chosen O's site, or within 2.5 Å of it. At −1, r²SCAN searched for a form that traps two further electrons on metals, of which one lies within 4.2 Å of that site or of the ion. Where there is none, or the level (+1/−1) lies over the conduction edge, it's a shallow donor as far as this search shows, and any such trap is at most metastable. Its starts had the ion at or beside its site, so that form and level are for an ion that has had no time to diffuse away. Parting into a neutral vacancy and a distant ion is often lower, and is estimated apart, where both were calculated. That adds the vacancy's formation energy to that of the added ion that is its cell's lowest in r²SCAN, with no interaction or barrier. Charge 0 wasn't searched, since all three traps of one electron that we tested gave it to the band in a larger cell. A formation energy has the Fermi level at the same method's conduction edge, counts F from ½F₂ and O from ½O₂ at rest, and has Kumagai and Oba's correction for a charge's images. A level (q/q′) is the Fermi level at which those charges' lowest forms tie. Unless they say otherwise, levels are counted from the same method's conduction edge in the perfect cell, with its atoms at rest, so a positive one is in the band. The valence edge is that cell's highest filled level, and a level under it means that the holes would rather be in the band. Two charges' forms may lie at different places, and what is calculated from both then includes the energy of that move. The edges are from a 2×2×2 mesh through Γ. Electrons that spread over more than a quarter of the atoms are the band's, and give no value. Atoms' charges and spins, lengths and harmonic wavenumbers are r²SCAN's, the last with all but the defect's own atoms held. A free energy adds the ideal gases, those atoms' modes and an O₂'s spin states, less the chosen O's three modes for each O of the film that those atoms include or replace, and no other change in the film's vibrations or edges. To see whether the glass itself had relaxed, each of r²SCAN's forms was undone and relaxed, which can miss a gain. A form one hop away wasn't, and may include one. It's the end of a hop that was recorded, and others may end lower. In, Ga and Zn count as bonded to O, F or N within 2.65, 2.35 and 2.5 Å, and to Cl within 0.35 more. Two anions are bonded within 2.1 Å, or 2.3 with Cl. A metal's count of O leaves out an added O₂. Its bond to O is broken or made if it passes that length by 0.15 Å on both sides. Coordinates are in Å from the middle of the defect's anions, or from the O that has most of a lone hole, as are a form's distances to the chosen site and to other forms. The film's change leaves out any atom that is added or taken out, with its bonds.", "film's_making": "The film is modelled by 6 cubic, periodic and stoichiometric cells of 156 atoms, with no surface and no hydrogen of their own. A learned potential cooled each from a melt, at 10 K/ps from 1,900 to 700 K, at no pressure. 2 more of this film's cells were dropped for beginning to crystallise. r²SCAN relaxed the cells to zero pressure, though a cube keeps a shear stress of about 1 GPa, and aged them: it put a vacancy (neutral, and +2) or a proton at each O, or a hydride beside each metal atom, relaxed, undid that and relaxed again, and kept any form that was over 0.04 eV lower with no O–O or metal–metal bond. A wider search can still find lower ones. A sputtered or ALD film isn't made so, and its structure may differ.", "known_errors": "At 30 sites of ten such defects in three compositions, r²SCAN's search was repeated with up to twice the starts and other random shakes. Of their 55 forms, 51 kept their energy within 0.05 eV. The other four differed by 0.3 to 0.5 eV (20 to 35% of r²SCAN's mean gap), two each way, so a search can miss a lower form. The two that fell were among the five traps beside F or Cl, so the level (+1/−1) may well be too high, there by 0.15 eV. In cells four times as large, relaxed again in r²SCAN at the lower cutoff and with no new search, 55 formation energies moved by 0.13 eV, and 39 levels by 0.12 (root mean squares; both about 9% of that gap). Those of charged added O, of two holes and of two trapped electrons moved by up to 0.5. At the same structures, 16 r²SCAN levels differed in VASP by 0.04 eV, and 47 formation energies by 0.08 (root mean squares; 3 and 6% of that gap). From each method's conduction edge, 27 two-electron levels of added O, and of N, F or Cl in an O's place, lay on average 0.60 eV higher in r²SCAN than in the RPA with G₀W₀'s edge, and 0.42 higher in HSE06 (20 and 14% of G₀W₀'s gap). DD-PBE0's and HISS's differed from the RPA's by 2 and 4% of it (root mean squares).", "lab_check": "No energy or level of this defect in an amorphous film was compared with a measurement, so those and their trends with composition are unchecked. In crystals, the enthalpies of making ZnF₂ and GaF₃ from their metals' oxides and F₂, with O₂ given off, were compared with measured ones, at 298 K and with r²SCAN's harmonic modes. HSE06's were 2.5% off (0.05 eV for each F; a root mean square), within our bar of 0.2 eV, r²SCAN's and DD-PBE0's 3%, and HISS's 6%. In crystalline In₂O₃ and ZnO, r²SCAN's search found no form that traps further electrons. That agrees with measured films of In₂O₃ and (Mg,Zn)O, in which F is a shallow donor, though most of their F gives no carrier. HSE06's gap of amorphous InGaZnO₄ is 21% under measured ones, and DD-PBE0's and HISS's are 8 to 9% over.", "cell": {"atoms": "In12 Ga12 Zn48 O84", "side_Å": 12.49, "film's_density_g/cm³": 5.7}, "site": "cell 1, site 103 (Zn4), an O that was chosen at random, apart from its cell's others", "that_O_in_the_perfect_film": {"its_metals_(and_how_many_O_each_has)": "Zn at 1.99 Å (4 O), Zn at 2.03 Å (5 O), Zn at 2.04 Å (4 O), Zn at 2.09 Å (4 O)", "Bader_charge_e": -1.3, "electron's_potential_energy_over_the_mean_at_O_eV": -0.02, "atoms_within_3.5_Å_of_it_xyz": "O 0.00 0.00 0.00; Zn 0.06 -0.29 -1.97; Zn 0.04 -1.98 0.45; Zn -1.79 0.92 0.30; Zn 0.70 1.96 -0.22; Zn 2.44 0.24 1.20; O 2.03 -1.78 1.21; O -1.15 2.75 -0.31; O 1.75 2.11 1.43; O -0.14 1.46 -2.80; O -1.37 -1.54 -2.44; O -2.18 -2.40 -0.15; O -3.01 0.51 -1.14; O -2.49 0.54 2.06; O 1.70 -1.15 -2.64; In -1.26 -0.73 3.10; O -0.63 -2.56 2.27"}, "cell's_gap_eV": {"r²SCAN": 1.2, "HSE06": 2.38, "DD-PBE0": 3.29, "HISS": 3.28, "HSE06, relaxed": 2.43}, "calculated_static_permittivity_in_the_correction": 12.2, "charges": [{"charge": "+1", "starting_structures": "26", "it_is": "a fluoride ion", "its_anions": [{"atom": "F", "its_metals_(and_how_many_O_each_has)": "Zn at 2.10 Å (3 O), Zn at 2.20 Å (4 O), Zn at 2.29 Å (3 O), Zn at 2.42 Å (3 O)", "Bader_charge_e": -0.81}], "from_the_chosen_site_Å": 0.1, "film's_change": {"furthest_move": "Zn by 0.30 Å"}, "atoms_within_3.5_Å_xyz": "F 0.00 0.00 0.00; Zn 0.13 -0.24 -2.08; Zn 0.04 -2.14 0.52; Zn -1.92 1.19 0.39; Zn 0.78 2.28 -0.22; Zn 2.57 0.30 1.23; O 2.03 -1.71 1.20; O -1.09 2.82 -0.27; O -1.28 -1.51 -2.39; O -2.04 -2.35 -0.06; O -0.03 1.55 -2.71; O 1.80 2.12 1.42; O -2.90 0.56 -1.13; O -2.40 0.48 2.06; O 1.79 -1.10 -2.56; Ga -2.82 -1.24 -1.37; In -1.16 -0.70 3.16", "its_own_atoms'_wavenumbers_cm⁻¹": [262, 214, 175], "formation_energy_eV": {"r²SCAN": -1.06, "HSE06": -0.85, "DD-PBE0": -0.48, "HISS": -0.55, "HSE06, relaxed": -0.83}, "of_which_the_images'_correction_in_r²SCAN_eV": 0.12, "to_add_for_a_free_energy_eV": {"against": "1 bar of F₂ and 0.2 bar of O₂", "400 °C": -0.15}}, {"charge": "−1", "starting_structures": "41, of which 30 shared their charge with a band, or had no bond to hold it", "it_is": "a fluoride ion, with two electrons trapped near it", "its_anions": [{"atom": "F", "its_metals_(and_how_many_O_each_has)": "Zn at 2.07 Å (3 O), Zn at 2.11 Å (4 O), Zn at 2.29 Å (4 O)", "Bader_charge_e": -0.82}], "trapped_electrons": {"of_the_highest_filled_level": "In with 3 O has 22% (and gains 0.69 e), Zn with 3 O has 16% (and gains 0.37 e)", "closest_of_those_metals": "In–Zn at 2.63 Å, against 3.62 in the perfect film"}, "from_the_chosen_site_Å": 0.3, "film's_change": {"furthest_move": "O by 1.57 Å", "move_over_0.5_Å": "4 O, 3 Zn and 1 In", "bonds_broken": "2 In–O and 2 Zn–O", "bonds_made": "1 In–O, 1 Ga–O and 4 Zn–O"}, "atoms_within_3.5_Å_xyz": "F 0.00 0.00 0.00; Zn -0.10 -0.05 -2.07; Zn -0.22 -2.00 0.62; Zn 0.41 2.24 -0.20; Zn 2.19 0.37 1.33; O 1.77 -1.65 1.31; O -0.18 1.84 -2.24; O 1.25 2.14 1.62; O -1.53 -1.30 -2.30; O 1.56 -0.92 -2.57; Zn -2.69 1.61 0.63; O -2.33 -2.25 -0.01; O -1.49 2.98 -0.05; In -1.31 -0.37 3.09; O -2.90 0.13 1.81; O 0.42 -3.34 -0.70; Ga -3.05 -1.02 -1.23; O -3.20 0.79 -1.09", "its_own_atoms'_wavenumbers_cm⁻¹": [305, 238, 146], "trapped_electrons'_Kohn–Sham_level_from_the_conduction_edge_eV": {"r²SCAN": -0.18, "HSE06": -0.76, "DD-PBE0": -1.56, "HISS": -1.2, "HSE06, relaxed": -0.82}, "formation_energy_eV": {"r²SCAN": 0.7, "HSE06": 0.57, "DD-PBE0": 0.23, "HISS": 0.55, "HSE06, relaxed": 0.53}, "of_which_the_images'_correction_in_r²SCAN_eV": 0.09, "to_add_for_a_free_energy_eV": {"against": "1 bar of F₂ and 0.2 bar of O₂"}}], "between_the_charges'_forms_in_r²SCAN_Å": {"+1 and −1": 0.3}, "levels_from_the_conduction_edge_eV": {"(+1/−1)": {"r²SCAN": 0.88, "HSE06": 0.71, "DD-PBE0": 0.36, "HISS": 0.55, "HSE06, relaxed": 0.68}}, "stablest_of_these_charges_at_the_conduction_edge,_before_any_hop": {"r²SCAN": "+1", "HSE06": "+1", "DD-PBE0": "+1", "HISS": "+1", "HSE06, relaxed": "+1"}, "those_methods_agree_on_it": true, "formation_energy_of_this_site's_bare_vacancy,_before_any_settling_elsewhere,_by_charge_eV": {"+2": {"r²SCAN": 3.82, "HSE06": 4.11, "DD-PBE0": 4.92, "HISS": 5.17, "HSE06, relaxed": 4.15}, "0": {"r²SCAN": 3.98, "HSE06": 3.83, "DD-PBE0": 3.9, "HISS": 4.3, "HSE06, relaxed": 3.82}}, "energy_of_filling_it_from_½F₂,_with_electrons_at_the_conduction_edge_eV": {"from charge 0 to +1": {"r²SCAN": -5.04, "HSE06": -4.69, "DD-PBE0": -4.38, "HISS": -4.85, "HSE06, relaxed": -4.65}, "from charge +2 to +1": {"r²SCAN": -4.88, "HSE06": -4.96, "DD-PBE0": -5.4, "HISS": -5.72, "HSE06, relaxed": -4.98}}, "if_it_parts_into_that_vacancy_and_a_distant_ion": {"added_ions_compared_in_this_cell": 2, "formation_energy_of_the_lowest_at_−1_eV": {"r²SCAN": -3.09, "HSE06": -3.06, "DD-PBE0": -3.49, "HISS": -3.66, "HSE06, relaxed": -3.09}, "its_sum_with_the_neutral_vacancy's_eV": {"r²SCAN": 0.89, "HSE06": 0.77, "DD-PBE0": 0.41, "HISS": 0.64, "HSE06, relaxed": 0.73}, "that_sum_over_the_searched_form_at_−1_eV": {"r²SCAN": 0.18, "HSE06": 0.2, "DD-PBE0": 0.18, "HISS": 0.09, "HSE06, relaxed": 0.21}, "level_(+1/−1)_with_that_sum,_from_the_conduction_edge_eV": {"r²SCAN": 0.97, "HSE06": 0.81, "DD-PBE0": 0.45, "HISS": 0.59, "HSE06, relaxed": 0.78}}, "notes": ["At charge −1, in r²SCAN, the highest filled level lies over the conduction edge or within 0.3 eV of it, so in a larger cell the band may take its electrons.", "In r²SCAN, HSE06, DD-PBE0, HISS and relaxed HSE06 it's a shallow donor here, unless the ion can leave its site behind, and this form at −1 is at most metastable."], "note_on_the_runs": "A run of rough relaxations has up to four, with the time of all and the steps of the longest.", "run_times": ["rough r²SCAN relaxations of a search, in our DFT code, 28 runs (156 atoms): 74 to 2,284 s each on 4 vCPUs (AMD EPYC, Intel Xeon).", "relaxations with a learned potential, and not DFT (156 atoms): 5 s on one shared H100.", "r²SCAN relaxation and single point, in our DFT code, 2 runs (156 atoms): 159 to 322 s each on 8 vCPUs (AMD EPYC, Intel Xeon).", "single points in HSE06, DD-PBE0, HISS, with the search for lower states, in our DFT code, 2 runs (156 atoms): 40 to 50 s each on one H100.", "HSE06 relaxation and single point, in our DFT code, 2 runs (156 atoms): 24 to 28 s each on one H100.", "r²SCAN force constants by finite differences, in our DFT code, 3 runs (156 atoms): 209 to 328 s each on 8 vCPUs (AMD EPYC, Intel Xeon).", "the molecule F₂ in each method, with its modes, in our DFT code (2 atoms): 183 s on 8 vCPUs (AMD EPYC).", "the molecule O₂ in each method, in our DFT code (2 atoms): 50 s on one H200.", "rough r²SCAN relaxations of a search, in our DFT code (156 atoms): 11 s on one H200.", "r²SCAN relaxation and single point, in our DFT code (156 atoms): 15 s on one H200.", "single points in HSE06, DD-PBE0, HISS, with the search for lower states, in our DFT code (156 atoms): 35 s on one H200.", "HSE06 relaxation and single point, in our DFT code (156 atoms): 19 s on one H200.", "single points in r²SCAN, HSE06, DD-PBE0, HISS, with the search for lower states, in our DFT code (156 atoms): 98 s on one H200.", "single points in HSE06, with the search for lower states, in our DFT code (156 atoms): 32 s on one H200."]}